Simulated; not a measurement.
{"material": "amorphous Al₂SiO₅", "defect": "holes trapped by the film itself, singly and as a closed-shell pair", "method": "These results are calculated by density functional theory, in the hybrid HSE06 unless a key names another functional. The film is modelled by 6 periodic cells, with no surface, which were chosen from 8 for a low energy, a wide gap and few dangling bonds. First the learned potential PET-MAD-S 1.6 quenched them from the melt at about 70 K/ps, with springs to keep hot anions from pairing. r²SCAN then aged each by keeping whichever of over 100 local disturbances lowered it, and r²SCAN+rVV10 relaxed it to zero stress. Plain r²SCAN then relaxed its atoms once more. Each site is one cell, with the deepest trap that was found in it at each charge. A pair can lie elsewhere than a single carrier, or switch several bonds, so U needn't be one trap's. Our plane-wave PAW DFT code relaxed each charge at fixed volume and spin, first in r²SCAN (500 eV) from distorted starts and from the neighbouring charges' structures, and then in HSE06 (450 eV) from the best of those, at the k-point (¼, ¼, ¼), with Γ too for the band edges. Spin–orbit coupling and zero-point motion are left out. Charged cells have Kumagai and Oba's correction, and vertical levels that of Gake et al., both in our own code, with the film's dielectric constants from perturbation theory in r²SCAN, at Γ in one to three of its cells.", "known_error": "In our tests, mostly on vacancies, H and main-group guests in oxides and nitrides, a site's thermodynamic level in HSE06 moved by 0.05 eV in VASP at the same structures (root mean square), by 0.2 in a cell four times as large, and by 0.2 with 60% more starts, which moved a mean of six sites by 0.1. Most hardly moved, and a few by 1 eV or more. Those starts moved HSE06's vertical levels by 0.4 eV, and formation energies in both HSE06 and r²SCAN by 0.2, apart from two sites in Si₃N₄. Where we compared them, HSE06's gaps of such cells lay from about 1.5 eV under measured ones (SiO₂ and AlN) to about 1 over (Nb₂O₅), so whether a level near an edge is in a real film's gap isn't settled.", "check_against_measurements": "In HSE06, eleven vertical levels in amorphous oxides were 0.9 eV from measured absorption, photoemission and detrapping energies (root mean square), which misses our bar of 0.6, though an absorption also has the attraction that these leave out. The error in a change was 1.2 eV, against 2.1 for predicting none. HSE06's thermodynamic levels in two silicate glasses failed against redox potentials in melts: under 80% of pairs were in order, and changes were worse than predicting none. A melt compensates each charge and these cells don't, and the errors follow the defect's charge, by about 1 eV for each unit.", "warnings": ["Some of these results are doubtful; see the notes after them."], "definitions": "A level is the Fermi level at which two relaxed charges are equal in energy, whatever barrier lies between them. A vertical level keeps the atoms of its first charge, and has no attraction between electron and hole. Each method's edges are its own highest filled and lowest empty levels of the same cell with nothing added. They can be tail states, and they and the film's own traps can lie on the miscoordinated atoms that a fast quench leaves. U is the level at which a charge gains an electron less that at which it loses one. A carrier counts as spread if under about half of it lies in a sphere of 15 atoms' volume. So small a cell can't hold a shallow, hydrogen-like state. A state with no unpaired electron is spin-restricted. Each method has its own state of each charge, which is the lowest that it found, except that one with a spread carrier has to be 0.7 eV lower to count. Charges that weren't tried can be lower, as the film itself can trap further carriers. A bond is any contact within 0.45 Å of the covalent radii's sum that no third atom bridges at over 80°. An atom's spin or share is that in its Voronoi cell.", "charges_tried": ["+2", "+1", "0"], "site": "5 of 6", "the_host_cells_atoms_by_number_of_bonds_in_r2scan": {"Al": {"4": 16, "5": 10, "6": 2}, "O": {"2": 27, "3": 42, "4": 1}, "Si": {"4": 12, "5": 2}}, "structure_before_relaxing_made_from_the_r2scan_host": {"lattice_angstrom": [[11.009, -0.311, -0.228], [-0.307, 11.011, 0.206], [-0.23, 0.211, 10.823]], "positions_angstrom": {"Al1": [6.0, 6.7, 10.81], "Al2": [8.06, 6.81, 1.91], "Al3": [0.37, 4.8, 1.29], "Al4": [4.64, 6.06, 7.25], "Al5": [0.9, 2.07, 6.9], "Al6": [4.63, 9.27, 8.98], "Al7": [7.12, 8.75, 8.77], "Al8": [1.11, 8.43, 4.56], "Al9": [6.62, 0.71, 7.56], "Al10": [6.3, 3.85, 6.67], "Al11": [0.59, 6.85, 8.9], "Al12": [0.05, 7.91, 0.75], "Al13": [3.4, 9.08, 6.55], "Al14": [-0.31, 6.62, 5.74], "Al15": [2.68, 6.53, 0.57], "Al16": [4.84, 7.39, 2.57], "Al17": [1.22, 1.0, 9.64], "Al18": [4.71, 1.25, 10.15], "Al19": [0.21, 3.63, 4.38], "Al20": [6.1, 2.86, 4.04], "Al21": [9.0, 5.83, 9.9], "Al22": [4.12, 9.52, 1.2], "Al23": [1.09, 2.27, 1.63], "Al24": [0.47, 10.27, 6.88], "Al25": [3.29, 3.5, 5.77], "Al26": [4.14, 1.19, 2.29], "Al27": [9.71, 8.65, 3.17], "Al28": [2.98, 5.96, 4.7], "O29": [5.08, 4.39, 8.02], "O30": [6.64, 10.28, 4.28], "O31": [3.37, 5.22, 1.55], "O32": [9.57, 10.31, 3.63], "O33": [1.33, 3.64, 0.29], "O34": [3.64, 7.84, 1.3], "O35": [0.73, 3.86, 2.71], "O36": [11.27, 4.82, 8.83], "O37": [3.42, 10.2, 7.92], "O38": [9.53, 7.81, 12.54], "O39": [-0.74, 7.38, 10.05], "O40": [7.59, 7.9, 7.38], "O41": [7.44, 3.87, 5.0], "O42": [5.1, 1.23, 8.37], "O43": [0.92, 9.38, 3.14], "O44": [0.21, 7.14, 7.27], "O45": [4.15, 7.03, 4.07], "O46": [3.03, 1.08, 9.53], "O47": [4.92, 1.11, 3.83], "O48": [6.05, 10.01, 8.21], "O49": [10.23, 1.93, 3.92], "O50": [1.41, 6.71, 4.77], "O51": [5.23, 3.67, 2.74], "O52": [3.39, 5.31, 6.29], "O53": [10.36, 1.86, 0.96], "O54": [8.44, 0.55, 7.99], "O55": [6.32, 5.76, 6.58], "O56": [4.77, 2.99, 10.34], "O57": [8.71, 6.09, 5.76], "O58": [4.83, 5.66, 10.19], "O59": [2.82, 4.45, 9.2], "O60": [7.4, 10.8, 1.78], "O61": [1.57, 0.4, 7.8], "O62": [1.4, 3.33, 5.67], "O63": [1.69, 9.21, 6.05], "O64": [8.33, 5.56, 3.1], "O65": [8.27, 5.51, 8.35], "O66": [9.5, 4.51, 11.1], "O67": [4.2, 7.79, 7.51], "O68": [3.07, 4.32, 4.02], "O69": [7.25, 2.01, 3.01], "O70": [2.05, 7.24, 9.79], "O71": [1.07, 2.61, 8.75], "O72": [1.05, 0.82, 2.86], "O73": [1.0, 6.44, 1.28], "O74": [7.39, 2.65, 7.45], "O75": [6.27, 0.85, 5.9], "O76": [1.58, 0.84, 0.61], "O77": [9.24, 2.78, 9.27], "O78": [4.27, 9.83, 5.28], "O79": [5.08, 3.29, 5.51], "O80": [5.79, 8.08, 9.75], "O81": [0.28, 11.6, 5.72], "O82": [7.87, 8.38, 2.93], "O83": [10.21, 4.68, 4.69], "O84": [-0.73, 11.54, 9.81], "O85": [3.08, 2.0, 6.83], "O86": [10.14, 2.19, 6.81], "O87": [8.45, 9.37, 9.63], "O88": [7.81, 2.2, 0.4], "O89": [6.2, 6.7, 1.74], "O90": [7.98, 6.28, 0.12], "O91": [10.38, 7.8, 4.56], "O92": [9.98, 9.68, 7.44], "O93": [5.42, 9.14, 2.36], "O94": [0.95, 9.41, 0.73], "O95": [3.01, 2.53, 2.1], "O96": [3.02, 10.62, 2.09], "O97": [5.51, 1.0, 1.14], "O98": [4.38, 10.29, 10.47], "Si99": [3.69, 4.0, 2.53], "Si100": [7.77, 6.37, 7.09], "Si101": [7.14, 1.33, 1.6], "Si102": [8.93, 2.17, 7.82], "Si103": [6.91, 9.68, 2.84], "Si104": [8.55, 4.94, 4.53], "Si105": [4.4, 4.27, 9.52], "Si106": [9.3, 10.37, 8.72], "Si107": [1.29, 10.52, 1.91], "Si108": [3.41, 0.83, 7.93], "Si109": [1.3, 4.02, 9.49], "Si110": [9.34, 2.64, 0.05], "Si111": [5.34, 10.96, 4.97], "Si112": [10.85, 0.48, 3.82]}}, "gap_in_hse06_ev": 5.68, "gap_in_r2scan_ev": 4.56, "levels": [{"charges": "+2/+1", "above_valence_edge_in_hse06_ev": -0.59, "below_conduction_edge_in_hse06_ev": 6.27, "above_valence_edge_in_r2scan_ev": -1.77, "notes_on_hse06": ["Here it lies below the valence edge, so charge +2 is at best metastable."]}, {"charges": "+1/0", "above_valence_edge_in_hse06_ev": 0.34, "below_conduction_edge_in_hse06_ev": 5.35, "above_valence_edge_in_r2scan_ev": -0.3}, {"charges": "+2/0", "above_valence_edge_in_hse06_ev": -0.13, "below_conduction_edge_in_hse06_ev": 5.81, "above_valence_edge_in_r2scan_ev": -1.03, "notes_on_hse06": ["Here it lies below the valence edge, so charge +2 is at best metastable."]}], "vertical_levels": [{"from_charge": "+2", "to_charge": "+1", "above_valence_edge_in_hse06_ev": 4.51, "below_conduction_edge_in_hse06_ev": 1.17}, {"from_charge": "+1", "to_charge": "0", "above_valence_edge_in_hse06_ev": 2.0, "below_conduction_edge_in_hse06_ev": 3.69}], "u_by_charge_in_hse06_ev": {"+1": 0.92}, "states_in_hse06": [{"charge": "+2", "unpaired_electrons": 0, "carriers": "bound", "correction_included_in_hse06_ev": 1.15, "new_bonds_between_anions": ["O70–O73 at 1.47 Å"], "trapped_pairs": [{"what": "two holes, in a new bond", "mainly_on": [{"atom": "O70", "bonds": "O at 1.47, Al at 1.81, Al at 2.04 Å"}, {"atom": "O73", "bonds": "O at 1.47, Al at 1.90, Al at 1.94 Å"}]}], "other_minima": [{"uncorrected_energy_over_this_in_hse06_ev": 1.03, "unpaired_electrons": 0}, {"uncorrected_energy_over_this_in_hse06_ev": 1.1, "unpaired_electrons": 0}], "unpaired_electrons_tried_in_either_method": [0], "starts": {"HSE06": 3, "r²SCAN": 16}, "largest_force_ev_per_angstrom": 0.022, "relaxed_positions_of_atoms_that_moved_over_0.15_angstrom": {"Al11": [0.24, 6.7, 8.85], "Al12": [-0.15, 8.04, 0.62], "Al15": [3.28, 6.26, 0.53], "Al21": [8.84, 5.76, 9.92], "O29": [5.14, 4.7, 8.21], "O31": [3.19, 5.12, 1.76], "O34": [3.76, 7.77, 1.24], "O36": [11.12, 4.71, 8.79], "O39": [-0.94, 7.37, 9.99], "O56": [4.65, 3.13, 10.34], "O58": [4.49, 5.84, 10.43], "O59": [2.72, 4.63, 9.17], "O70": [1.53, 6.79, 10.44], "O73": [0.98, 6.49, 0.86], "Si99": [3.65, 3.9, 2.66], "Si105": [4.28, 4.41, 9.54]}}, {"charge": "+1", "unpaired_electrons": 1, "carriers": "bound", "lowest_of_the_charges_tried_at_fermi_levels": "below 0.34 eV", "correction_included_in_hse06_ev": 0.28, "atoms_with_most_spin": [{"atom": "O44", "spin": 0.77, "bonds": "Al at 1.79, Al at 1.82 Å"}, {"atom": "O36", "spin": 0.18, "bonds": "Si at 1.62, Al at 1.74 Å"}], "other_minima": [{"uncorrected_energy_over_this_in_hse06_ev": 0.27, "unpaired_electrons": 1}, {"uncorrected_energy_over_this_in_hse06_ev": 0.36, "unpaired_electrons": 1}], "unpaired_electrons_tried_in_either_method": [1], "starts": {"HSE06": 6, "r²SCAN": 7}, "largest_force_ev_per_angstrom": 0.021, "relaxed_positions_of_atoms_that_moved_over_0.15_angstrom": {"Al11": [0.59, 6.88, 9.07], "O36": [11.32, 4.86, 8.67], "O44": [0.21, 6.91, 7.32], "O63": [1.66, 9.1, 6.16]}}, {"charge": "0", "unpaired_electrons": 0, "lowest_of_the_charges_tried_at_fermi_levels": "above 0.34 eV", "unpaired_electrons_tried_in_either_method": [0], "starts": {"HSE06": 2, "r²SCAN": 2}, "largest_force_ev_per_angstrom": 0.011}], "notes_on_the_results": {"warnings": ["HSE06 often shares a hole between two O in silica, as at five of our six sites of Al there, where spin resonance finds it on one."]}}